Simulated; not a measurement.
{"formula": "La6Bi2SbSe3", "space_group": "C2/m", "property": "relaxed structure and formation energy", "method": {"name": "r²SCAN+rVV10", "program": "dft"}, "notes": ["A learned potential took the relaxation's first steps, and DFT finished it. No distortion of lower symmetry was looked for, except any that an order of spins or orbitals brings, so the crystal may be unstable against one.", "The values with spin–orbit coupling rest on a further run, with no atom moved. All the others leave it out.", "The hull is built from a list of measured and predicted phases of these elements, in the same method. Most of those were relaxed by a learned potential and then loosely by DFT, which in a few left the potential's cell as it was.", "Without spin–orbit coupling, which lowers free atoms of Tl, Pb, Bi and Po, the cohesive energy is too high.", "The states at the Fermi level are averaged over about 0.1 eV.", "A label such as La1 counts that element's sites, in the structure's order.", "Our list of phases has no other structure of this formula, so none was compared."], "values": {"formation_energy_eV_per_atom": -1.812, "energy_above_hull_meV_per_atom": 16, "cohesive_energy_eV_per_atom": 5.26, "band_gap_eV": 0.0, "states_at_fermi_level_per_eV_per_atom": 0.46, "unenhanced_sommerfeld_coefficient_mJ_per_K2_per_mol_of_atoms": 1.1, "density_g_per_cm3": 6.99, "volume_Å3_per_atom": 31.87, "magnetic_order": "none", "formation_energy_with_spin_orbit_eV_per_atom": -1.808, "band_gap_with_spin_orbit_eV": 0.0, "states_at_fermi_level_with_spin_orbit_per_eV_per_atom": 0.47, "dimensions_of_bonding": 3, "is_polar": false, "nearest_neighbours_Å": {"La–Se": 3.1, "La–Sb": 3.21, "La–Bi": 3.24}, "neighbours": {"La1": "3 Se at 3.10 Å and 3 Bi at 3.24 Å", "La2": "3 Se (2 at 3.10 and 1 at 3.13 Å), 1 Sb at 3.21 Å and 2 Bi at 3.24 Å", "La3": "3 Se (1 at 3.11 and 2 at 3.14 Å), 2 Sb at 3.21 Å and 1 Bi at 3.24 Å", "Bi": "6 La at 3.24 Å [octahedron]", "Sb": "6 La at 3.21 Å [octahedron]", "Se1 and Se2": "6 La at 3.10 to 3.14 Å [SeLa₆ octahedron]"}, "lowest_mixture_of_other_formulas": [{"formula": "LaSe", "space_group": "Fm-3m", "share_of_atoms": 0.417, "formation_energy_eV_per_atom": -2.274, "structure_is_from": "the Materials Project"}, {"formula": "LaBi", "space_group": "Fm-3m", "share_of_atoms": 0.333, "formation_energy_eV_per_atom": -1.305, "structure_is_from": "the Materials Project"}, {"formula": "La3Sb2Se", "space_group": "Fddd", "share_of_atoms": 0.25, "formation_energy_eV_per_atom": -1.783, "structure_is_from": "Alexandria"}], "energy_above_that_mixture_meV_per_atom": 16}, "structure": {"cell": {"a": 19.516, "b": 4.494, "c": 8.946, "beta": 102.89}, "sites": [["La", "4i", 0.1629, 0, 0.5928], ["La", "4i", 0.1685, 0, 0.0736], ["La", "4i", 0.4963, 0, 0.2535], ["Bi", "4i", 0.3333, 0, 0.666], ["Sb", "2a", 0, 0, 0], ["Se", "2c", 0, 0, 0.5], ["Se", "4i", 0.3328, 0, 0.1662]], "relaxed_in": "r²SCAN+rVV10", "before_relaxation": {"source": "a calculated one from the Alexandria database", "space_group": "C2/m", "cell": {"a": 19.604, "b": 4.511, "c": 8.978, "beta": 103.02}, "sites": [["La", "4i", 0.1623, 0, 0.5935], ["La", "4i", 0.1686, 0, 0.0728], ["La", "4i", 0.496, 0, 0.254], ["Bi", "4i", 0.3332, 0, 0.666], ["Sb", "2a", 0, 0, 0], ["Se", "2c", 0, 0, 0.5], ["Se", "4i", 0.3328, 0, 0.1661]]}}, "notes_on_the_results": {"notes": ["Through its 3 Se, each La shares edges with 3 La, and corners with 9 La (La–Se–La 91 to 180°). That count leaves out Bi and Sb.", "The formation energy is relative to double hcp La, rhombohedral Bi, rhombohedral Sb and trigonal Se.", "No lower state came from starting with parallel spins."], "on_the_method": {"known_error": "On compounds with a large volume per atom in our tests, it missed measured formation enthalpies by 0.06 eV per atom and volumes by 1.7% on average. Its competing phases and elements may have used any of our builds. Put on one zero, their energies agreed within 0.13 meV per atom in nine of ten, but about one magnetic run in fifty ended in another state."}}, "run_times": {"relaxation_and_ground_state": ["The learned potential PET-MAD, first guess at the structure, which DFT may not use (12 atoms): 10 s on 4 vCPUs (Intel Xeon).", "r²SCAN+rVV10 single point (12 atoms, 24 k-points, spin-polarised): 22 s on 4 vCPUs (AMD EPYC).", "r²SCAN+rVV10 single point, 4 runs (12 atoms): from 10 s (96 k-points, light settings) to 19 s (270 k-points) on 16 vCPUs (AMD EPYC), summing to 57 s.", "r²SCAN+rVV10 relaxation (12 atoms, 120 k-points, 4 steps): 16 s on 16 vCPUs (AMD EPYC).", "r²SCAN+rVV10 single point with band energies (12 atoms, 135 k-points, bands at 204 k-points): 27 s on 16 vCPUs (AMD EPYC).", "r²SCAN+rVV10 single point with density of states (12 atoms, 64 k-points, 512-point k-mesh for the density of states): 21 s on 16 vCPUs (AMD EPYC).", "r²SCAN+rVV10+SOC single point with density of states (12 atoms, 64 k-points, 512-point k-mesh for the density of states): 96 s on 16 vCPUs (AMD EPYC).", "Together these used 60 vCPU-minutes."]}}